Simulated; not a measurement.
{"formula": "CaCd2O3", "space_group": "P-3m1", "property": "Bader charges", "method": {"name": "r²SCAN, with Bader's analysis of the density", "program": "our DFT code", "known_error": "In our tests on over 100 crystals, our DFT code's and VASP's mean charges of an element differed by 0.01 e in the median, and by about 0.3 e at most, in perchlorates, where our DFT code's match a calculation with all the electrons."}, "notes": ["Sites are numbered by element in the order of the structure's list, and are given only where an element's atoms differ by 0.05 e or more.", "A Bader charge is not an oxidation state: in a salt it's usually smaller, and in an alloy it also counts how the atoms share the space.", "Our own script averages the atoms' charges, and gives any maximum of the density on a bond between two like atoms of a non-metal or metalloid to those atoms.", "The remaining notes are on the crystal's structure and ground state.", "The gap of an oxide of Zn, Cd, In or tetravalent Sn in r²SCAN is often half the real one."], "caution": "The crystal's structure or ground state is in some doubt; see the notes after the results.", "values": {"mean_charges_e": {"Ca": 1.54, "Cd": 1.23, "O": -1.33}, "charges_of_unlike_sites_e": {"O1": -1.25, "O2": -1.37}, "mean_basin_volumes_Å3": {"Ca": 11.2, "Cd": 14.2, "O": 13.2}}, "structure": {"cell": {"a": 3.365, "c": 8.087}, "sites": [["Ca", "1a", 0, 0, 0], ["Cd", "2d", "1/3", "2/3", 0.334], ["O", "1b", 0, 0, 0.5], ["O", "2d", "1/3", "2/3", 0.8348]], "relaxed_in": "r²SCAN", "starting_structure": "a calculated one from the Open Quantum Materials Database"}, "ground_state": {"method": "r²SCAN", "program": "our DFT code", "energy_above_hull_meV_per_atom": 5, "magnetic_order": "none"}, "notes_on_the_results": {"notes": ["The remaining notes are on the crystal's structure and ground state.", "The crystal lies 5 meV per atom above another structure of this formula, one from Alexandria in space group Immm."]}, "run_times": {"this_property": ["Our DFT code, r²SCAN single point with Bader charges (6 atoms, 605 k-points): 9 s on 4 vCPUs (Intel Xeon)."]}}